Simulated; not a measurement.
{"formula": "ZrMnRuRh", "space_group": "F-43m", "property": "Mössbauer parameters", "of": {"nucleus": "99Ru"}, "method": {"name": "r²SCAN", "program": "dft", "known_error": "In our tests its isomer shifts missed 11 measured ones by 0.06 mm/s on average, of a range of 1.9."}, "notes": ["The parameters are for atoms at rest. Velocities are for the γ ray of 89.4 keV.", "The hyperfine field rests on the calculated magnetic order, leaves out its orbital and dipolar parts, which can be as large, and isn't given as a value. In our tests on two oxides, with parallel spins, it was 0.9 and 2.9 times the measured one.", "The isomer shift is against Ru metal, from the density at the nucleus by a straight line that is fitted to the measured shifts of 11 sites. Four of those are complex ions, which we calculated in salts of our own choice.", "The remaining notes are on the crystal's structure and ground state.", "r²SCAN can give a metal moments that are too large, or that the real one lacks, and can choose the wrong order."], "values": {"sites": {"Ru": {"isomer_shift_mm_per_s": -0.28, "quadrupole_coupling_mm_per_s": 0, "contact_hyperfine_field_T": null}}}, "structure": {"cell": {"a": 6.307}, "sites": [["Zr", "4a", 0, 0, 0], ["Mn", "4b", 0.5, 0.5, 0.5], ["Ru", "4c", 0.25, 0.25, 0.25], ["Rh", "4d", 0.75, 0.75, 0.75]], "relaxed_in": "r²SCAN", "starting_structure": "a calculated one from the Alexandria database"}, "ground_state": {"method": "r²SCAN", "program": "dft", "energy_above_hull_meV_per_atom": 30, "magnetic_order": "ferromagnetic"}, "notes_on_the_results": {"notes": ["At Ru the calculation gives a contact hyperfine field of −48.0 T, counted as positive along the crystal's net spin moment.", "By Löwdin's projections, Ru's d orbitals hold 7.60 electrons. These counts move charge from anions to cations, so they compare only between sites with like neighbours, and to about 0.03 electron."]}, "run_times": {"this_property": ["r²SCAN single point with electric field gradients (4 atoms, 25×25×25 k-mesh, spin-polarised): 47 s on 16 vCPUs (AMD EPYC).", "r²SCAN single point with electric field gradients (4 atoms, 18×18×18 k-mesh, spin-polarised): 74 s on 4 vCPUs (AMD EPYC).", "r²SCAN single point (4 atoms, 16×16×16 k-mesh, spin-polarised): 61 s on 4 vCPUs (AMD EPYC).", "Together these used 22 vCPU-minutes."]}}